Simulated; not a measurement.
{"formula": "LiMn2F6", "space_group": "C2", "property": "magnetic ground state among collinear orders", "method": {"name": "r²SCAN+U (U = 1.7 eV on Mn)", "program": "dft", "known_error": "On oxides and halides with a U in our tests, it told rightly whether a magnet has a net moment or is an antiferromagnet in 158 of 184, missed measured ordered moments by 0.3 μB on average, and gave an order to 10 of 11 that really have none. Its competing phases and elements may have used any of our builds. Put on one zero, their energies agreed within 0.13 meV per atom in nine of ten, but about one magnetic run in fifty ended in another state."}, "notes": ["The moments are spins alone, and a site's is that within a sphere whose radius is about 0.4 of its atom's shortest bond.", "A label such as Mn1 counts that element's sites, in the structure's order.", "In our tests on five chlorides and bromides, the gap in r²SCAN with a U was up to 1.5 eV too narrow. We have tested no fluoride, whose gap may be several eV too narrow."], "caution": "Some of these results are doubtful; see the notes after them.", "values": {"magnetic_order": "ferromagnetic", "kind_of_order_is_decided_in_this_method": false, "net_moment_μB_per_formula_unit": 9.0, "magnetisation_T": 0.97, "site_moments_μB": {"Mn1": 4.17, "Mn2": 3.34, "F2": 0.03, "F3": 0.08}, "list_of_orders": [{"order": "parallel spins", "energy_meV_per_magnetic_atom": 0}, {"order": "spins opposed in none of the Mn1–Mn2 pairs at 3.08 Å and all of the Mn1–Mn1 pairs at 4.42 Å", "energy_meV_per_magnetic_atom": 0.2}, {"order": "spins opposed in 1/3 of the Mn1–Mn2 pairs at 3.08 Å and half of the Mn1–Mn1 pairs at 4.42 Å", "energy_meV_per_magnetic_atom": 4.0}, {"order": "spins opposed in all of the Mn1–Mn2 pairs at 3.08 Å and all of the Mn1–Mn1 pairs at 4.42 Å", "energy_meV_per_magnetic_atom": 17.5}]}, "structure": {"cell": {"a": 5.553, "b": 8.82, "c": 4.418, "beta": 92.01}, "sites": [["Li", "2a", 0, 0, 0], ["Mn", "2b", 0, 0.3087, 0.5], ["Mn", "2b", 0, 0.657, 0.5], ["F", "4c", 0.137, 0.5018, 0.2725], ["F", "4c", 0.1455, 0.8091, 0.2731], ["F", "4c", 0.1694, 0.1504, 0.2458]], "relaxed_in": "r²SCAN+U (U = 1.7 eV on Mn)", "starting_structure": "a calculated one from the Materials Project"}, "ground_state": {"method": "r²SCAN+U", "program": "dft", "energy_above_hull_meV_per_atom": 73}, "notes_on_the_results": {"notes": ["By their coarse meshes of k-points, the list's energies can be several meV off.", "Another structure of this formula, one from the Materials Project in space group P321, lies 65 meV per atom below the crystal.", "The magnetic order is undecided, since the lowest states are too close to rank with confidence. One of them has opposed spins and no net moment, and the values are for another.", "This is the lowest state found from 13 collinear starts. The list's distances and energies, per Mn, are from rougher runs with fewer k-points, on the structure relaxed from parallel spins. With the full k-points, and relaxed only where that promised a gain, the best other state lies 0.2 meV per Mn higher. The gap depends on the order: in r²SCAN+U and on the same k-points, another state, with opposed spins and no net moment, has a gap that is 0.18 eV wider. The list leaves out further states, from +4.2 up.", "The electrons with a U may settle in several states, and this is the lowest that a search found in this cell."]}}